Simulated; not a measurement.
{"formula": "La3Ni4Ga7", "space_group": "C2/m", "property": "optical response and colour of a metal", "method": {"name": "r²SCAN", "program": "dft", "known_error": "In our tests on 21 metals, its reflectance near 633 nm missed the measured one by 4 percentage points in the median, but by 19 to 28 in copper, TiN and AuAl₂, and in an earlier test by 38 in VN."}, "notes": ["The spectrum is that of independent particles, without local fields or spin–orbit coupling. The free electrons' damping isn't calculated, but taken as 0.1 eV. The transitions between bands are smeared by 0.1 eV, and their lifetimes, which would smooth peaks and dips, are left out.", "A reflectance is a flat surface's at normal incidence, and the colour is that of its mirror reflection in daylight. They and ε are means over polarisations. The film is free-standing and has that mean ε, and the sunlight is AM1.5G. The sphere is far smaller than the wavelength, and a value for a range is a mean over photon energy.", "r²SCAN misplaces the f levels of La, so the transitions from or to them are unreliable.", "The lowest plasmon is taken as the first energy at which ε₁ rises through zero with an ε₂ under 2, or under 5 if that zero is sharp. The strongest peak of energy loss can lie far higher. Over 8 eV ε₁ often grazes zero, so the plasmon can be many eV wide, and another zero could have counted. Its energy hasn't been tested against measurement."], "structure": {"cell": {"a": 15.829, "b": 4.242, "c": 9.092, "beta": 123.6}, "sites": [["La", "2a", 0, 0, 0], ["La", "4i", 0.3087, 0, 0.2878], ["Ni", "4i", 0.1115, 0, 0.8458], ["Ni", "4i", 0.3386, 0, 0.7057], ["Ga", "2c", 0, 0, 0.5], ["Ga", "4i", 0.1637, 0, 0.4299], ["Ga", "4i", 0.3368, 0, 0.9752], ["Ga", "4i", 0.4905, 0, 0.7076]], "relaxed_in": "r²SCAN", "starting_structure": "a guess, made by putting other elements into a known structure and scaling its cell"}, "values": {"unscreened_plasma_energy_of_free_electrons_eV": 3.07, "least_unscreened_plasma_energy_over_polarisations_eV": 2.3, "polarisation_of_plasmon_and_onset": "in the direction in which the crystal conducts best", "lowest_plasmon_eV": 13.69, "interband_onset_eV": null, "reflectance_percent": {"450 nm": 53, "550 nm": 56, "633 nm": 61, "650 nm": 61}, "permittivity_at_633_nm": {"ε1": -6.3, "ε2": 22}, "interband_ε2": {"0.5 eV": 83, "0.75 eV": 54, "1 eV": 46, "1.25 eV": 37, "1.5 eV": 29, "2 eV": 21, "3 eV": 13, "5 eV": 8.0}, "plasmonic_quality_−ε1/ε2_at_633_nm": 0.29, "colour_CIELAB": {"L*": 80, "a*": 2, "b*": 4, "C*": 5}, "sunlight_absorbed_by_an_opaque_piece_percent": 38, "daylight_through_a_10_nm_film_percent": 24, "width_of_hyperbolic_range_eV": 0.0, "absorption_of_a_small_sphere_in_water_um2_per_um3": {"400 to 700 nm": 16, "700 to 1350 nm": 4.6}, "mean_interband_ε2_from_800_to_2500_nm": 47}, "ground_state": {"method": "r²SCAN", "program": "dft", "energy_above_hull_meV_per_atom": 89, "magnetic_order": "none"}, "notes_on_the_results": {"notes": ["The free electrons' plasma energy is 3.07 eV (3.6 along b, 3.2 nearly perpendicular to the bc plane and 2.3 at 3° from c). The plasmon is given for light polarised in the direction in which the crystal conducts best. With the transitions between bands, the lowest plasmon lies at 13.69 eV, where that polarisation's ε₁ rises through zero and ε₂, with the free electrons' part, is 0.51.", "For light polarised in the direction in which the crystal conducts best, the ε₂ of the transitions between bands is already over 1 at 0.3 eV, the lowest energy that is looked at, so no onset is given. A clear window, in which it stays under 1 just above the plasmon, is looked for only where the plasmon lies under 5 eV.", "At 633 nm, by axis, ε is −12 + 25i at 12° from a, −3.5 + 22i along b and −2.8 + 19i at 45° from c. Depending on the polarisation, the reflectance runs from 56 to 68%, a contrast of 12 points.", "The absorption of a small sphere of it in water has no strong, clear peak between 0.5 and 5 eV, but rises to 67 μm² per μm³ by 5 eV. The sphere's plasmon needs ε₁ near −3.5 and a small ε₂.", "From 2.36 eV to 3.15 eV, ε₁ is negative for one polarisation and positive for another, and that is the widest of several such stretches. But to count as hyperbolic it has to be larger in size than ε₂ in both, and no such range is 0.05 eV wide. Within that stretch it comes nearest at 2.92 eV, where ε is −5.1 + 13i at 21° from a and 1.1 + 14i at 55° from c."]}, "run_times": {"this_property": ["r²SCAN single point with independent-particle optics (14 atoms, 240 k-points, 120-point k-mesh for the optics, 231 bands, k·p interpolation between the k-points): 2.6 min on 16 vCPUs (Intel Xeon)."]}}